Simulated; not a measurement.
{"formula": "Na3Pu2VSe6", "space_group": "C2/m", "property": "magnetic ground state among collinear orders", "method": {"name": "r²SCAN", "program": "dft", "known_error": "On compounds of Ce, Yb and the actinides in our tests, it told rightly whether a magnet has a net moment or is an antiferromagnet in 29 of 41, and gave moments to 30 of 43 that have no magnetic order."}, "notes": ["The moments are spins alone, and a site's is that within a sphere whose radius is about 0.4 of its atom's shortest bond.", "A label such as Se1 counts that element's sites, in the structure's order.", "The values with spin–orbit coupling rest on a further run, with no atom moved and the spins started along c. All the others leave it out. A small change in an actinide's spin doesn't show that the coupling matters little.", "The polarisation is averaged over about 0.1 eV.", "A partly filled 5f shell has several states in r²SCAN, and a calculation can end in one that is up to 0.1 eV per atom above the lowest, with another gap and another ranking of the magnetic orders.", "The moments on plutonium are the spins alone, without the orbital moment, which opposes the spin and is usually as large or larger. The real moments on plutonium, and their order, may be quite different, or they may vanish. With five 5f electrons plutonium's real moment is about 1 μB at most, and with six it is zero, so a larger spin here doesn't mean a larger real moment.", "r²SCAN can give a metal moments that are too large, or that the real one lacks, and can choose the wrong order."], "caution": "Some of these results are doubtful; see the notes after them.", "structure": {"cell": {"a": 7.001, "b": 12.317, "c": 7.301, "beta": 109.02}, "sites": [["Na", "2a", 0, 0, 0], ["Na", "4g", 0, 0.3304, 0], ["Pu", "4h", 0, 0.1653, 0.5], ["V", "2d", 0, 0.5, 0.5], ["Se", "4i", 0.2613, 0, 0.7268], ["Se", "8j", 0.2309, 0.3433, 0.7246]], "relaxed_in": "r²SCAN", "starting_structure": "a calculated one from the Alexandria database"}, "values": {"magnetic_order": "ferromagnetic", "kind_of_order_is_decided_in_this_method": false, "net_moment_μB_per_formula_unit": 12.0, "magnetisation_T": 0.47, "site_moments_μB": {"Pu": 4.67, "V": 2.33, "Se1": -0.09, "Se2": -0.09}, "spin_polarisation_at_fermi_level_percent": 100, "whole_band_gap_of_the_insulating_spin_eV": 2.95, "with_spin_orbit": {"sizes_of_spin_moments_μB": {"Pu": 4.41, "V": 2.37}, "net_spin_moment_μB_per_formula_unit": 11.69}, "without_it_on_the_same_k_points": {"sizes_of_spin_moments_μB": {"Pu": 4.67, "V": 2.33}, "net_spin_moment_μB_per_formula_unit": 12.0}, "list_of_orders": [{"order": "parallel spins", "energy_meV_per_magnetic_atom": 0}, {"order": "spins opposed in none of the Pu–V pairs at 4.05 Å, none of the Pu–Pu pairs at 4.07 Å and all of the Pu–V pairs at 7.28 Å", "energy_meV_per_magnetic_atom": 0.6}, {"order": "spins opposed in half of the Pu–V pairs at 4.05 Å, 1/3 of the Pu–Pu pairs at 4.07 Å and half of the Pu–V pairs at 7.28 Å", "energy_meV_per_magnetic_atom": 20}, {"order": "spins opposed in all of the Pu–V pairs at 4.05 Å, 2/3 of the Pu–Pu pairs at 4.07 Å and all of the Pu–V pairs at 7.28 Å", "energy_meV_per_magnetic_atom": 45}, {"order": "Pu opposed to V (spins opposed in all of the Pu–V pairs at 4.05 Å, none of the Pu–Pu pairs at 4.07 Å and all of the Pu–V pairs at 7.28 Å)", "energy_meV_per_magnetic_atom": 73}]}, "ground_state": {"method": "r²SCAN", "program": "dft", "energy_above_hull_meV_per_atom": 22}, "notes_on_the_results": {"notes": ["By their coarse meshes of k-points, the list's energies can be several meV off.", "The magnetic order is undecided, since the lowest states are too close to rank with confidence. One of them has opposed spins and no net moment, and the values are for another.", "This is the lowest state found from 14 collinear starts. The list's distances and energies, per Pu or V atom, are from rougher runs with fewer k-points, on the structure relaxed from parallel spins. With the full k-points, and relaxed only where that promised a gain, the best other state lies 0.9 meV per Pu or V atom higher. The list leaves out further states, from +22 up.", "It is a half-metal, with its gap in the minority spin. r²SCAN puts the filled 5f levels of plutonium too high and the empty ones too low, which can close a gap, and then makes its magnetic order and spin polarisation unreliable.", "The ground state's bands, in r²SCAN, touch or overlap only slightly, and that functional can close a real gap.", "Spin–orbit coupling takes the ground state's density of states at the Fermi level from 0.17 to 0.31 per eV per atom."]}}